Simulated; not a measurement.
{"formula": "Sr6ScAl(BO3)6", "space_group": "R-3", "property": "point defect", "of": {"defect": "O vacancy", "site": ["O", "18f", 0.0108, 0.2643, 0.1914]}, "method": {"name": "r²SCAN supercell at one k-point, searched from several starting structures in PBEsol, corrected for its size, and set against HSE06's band edges", "program": "VASP 6.6.1, with our DFT code for the band edges and the permittivity, and pydefect 0.10.1 for the correction", "known_error": "Seven anion vacancies' levels were 0.6 eV from measured ones on average; formation energies were 0.5 eV off for Schottky and Frenkel pairs, nearly all in halides, and a like calculation of neutral oxygen vacancies was 0.8 eV off."}, "notes": ["The remaining notes are on the crystal's structure and ground state.", "The gap in r²SCAN is typically 20 to 30% too narrow, by our tests."], "values": {"host_band_gap_eV": 6.89, "stable_charges": [2, 0, -1, -2], "transition_levels": [{"charges": "+2/0", "above_valence_band_eV": 3.81, "below_conduction_band_eV": 3.09}, {"charges": "0/-1", "above_valence_band_eV": 6.0, "below_conduction_band_eV": 0.9}, {"charges": "-1/-2", "above_valence_band_eV": 6.46, "below_conduction_band_eV": 0.43}], "formation_energy_with_fermi_level_at_valence_band_top_eV": {"+2": -5.52, "+1": -1.36, "0": 2.1, "-1": 8.1, "-2": 14.56}, "formation_energy_with_fermi_level_in_mid_gap_eV": 1.38, "growth_for_these_energies": {"favours_the_defect": "most", "chemical_potentials_from_elements_at_0_K_eV": {"O": -4.62}, "in_equilibrium_with": ["solid Sr₃(BO₃)₂ from the Materials Project", "solid SrB₆ from the Materials Project", "solid Sc₂O₃ from the Materials Project", "solid Sr₂Al₆O₁₁ from the Materials Project"]}, "opposite_growth": {"chemical_potentials_from_elements_at_0_K_eV": {"O": -1.1}, "in_equilibrium_with": ["O₂ gas at 1000 K and 1 bar"], "adds_to_formation_energy_eV": 3.52}, "unpaired_electrons": {"+2": 0, "0": 0, "-1": 1, "-2": 0}, "capture_of_a_carrier": {"charge_before": 0, "captures": "hole", "zero_phonon_line_eV": 3.46, "relaxation_energy_eV": 1.22, "mean_phonon_energy_meV": 99, "huang_rhys_factor": null, "classical_barrier_to_nonradiative_capture_eV": 1.03, "emission_peak_if_radiative_eV": 2.24, "emission_width_at_300_K_eV": 0.84}}, "structure": {"cell": {"a": 12.04, "c": 9.002}, "sites": [["Sr", "18f", 0.0401, 0.4727, 0.305], ["Sc", "3a", 0, 0, 0], ["Al", "3b", 0, 0, 0.5], ["B", "18f", 0.056, 0.1864, 0.2388], ["O", "18f", 0.0108, 0.2643, 0.1914], ["O", "18f", 0.0279, 0.8754, 0.1428], ["O", "18f", 0.0439, 0.1501, 0.3862]], "relaxed_in": "r²SCAN", "starting_structure": "a calculated one from the Materials Cloud three-dimensional crystals database, as copied in the data set Massive Atomic Diversity"}, "ground_state": {"method": "r²SCAN", "program": "our DFT code", "energy_above_hull_meV_per_atom": 0, "magnetic_order": "none"}, "notes_on_the_results": {"notes": ["Charges from +2 to −2 were calculated, in a supercell of 128 atoms whose images lie 12.0 Å apart. There, at one mean-value k-point, away from Γ, VASP relaxed eleven defect structures with PBEsol, and then, with r²SCAN, the best at each charge that the defect held. A relaxation stops, often at its first step in the second functional, once it is predicted to gain under 4 meV more in the first or 8 meV in the second, and that gain is counted. One that runs out of steps may have up to 50 meV left. The size correction (after Kumagai and Oba) uses a static permittivity of 9.9 to 10.5 by axis. Of three sites it is on the one that is lowest at a charge of +2, by 0.08 and 0.39 eV in PBEsol. Its other charges were started only there, and on another site its levels may differ.", "Aligned by the mean electrostatic potential, HSE06's valence-band top lies 0.85 eV below r²SCAN's, and its conduction-band bottom 0.62 eV above r²SCAN's, whose gap is 5.41 eV with the supercell's settings. Unless it is said below, a deep level stays put while those edges move, so its depth changes by that edge's shift.", "The level (+2/0) takes more than one electron at once (negative U), and there the charge +1 lies 0.35 eV higher.", "At a charge of +2, its nearest B (at first 1.37 Å away) moves about 0.6 Å outwards. At a charge of 0, its nearest B (at first 1.37 Å away) moves about 0.1 Å inwards. At a charge of −1, with one unpaired electron and 62% of the atoms' spin on one Sc and one B, its nearest B (at first 1.37 Å away) moves about 0.1 Å inwards. At a charge of −2, its nearest B (at first 1.37 Å away) moves about 0.05 Å inwards.", "At a charge of 0 the defect can capture a hole from the valence-band top, which frees 3.46 eV. The atoms then move, by 4.9 amu^½ Å in mass-weighted distance, and give 1.22 eV to phonons, so the emission peaks at 2.24 eV. Of that relaxation, 0.39 eV is the correction for the cell's size, mostly for the ions' polarisation beyond it. The motion and its forces are only those within the cell. By the forces that set off that motion, the phonons' mean energy is 99 meV, and so the Huang–Rhys factor is 12. That makes the band 0.82 eV wide at half its height in the cold, and 0.84 eV at 300 K. The two states' parabolas cross 1.0 eV up, which is the classical barrier to capture without light. Any error in HSE06's gap passes into these energies. This capture is at the level (+1/0), 3.46 eV above the valence-band top and 3.43 eV below the conduction-band bottom. That isn't among the levels above, since the state at a charge of +1 misses being stable by 0.35 eV where it comes nearest. In that state, with one unpaired electron and 34% of the atoms' spin on one B, its nearest B (at first 1.37 Å away) moves about 0.35 Å outwards. Stiff modes rule the phonons' mean energy, and far softer ones the atoms' motion, so that Huang–Rhys factor can't be trusted. The hole is taken from its band's edge, though by this method it first traps itself in this crystal, by 0.92 eV, which would lower the zero-phonon line by as much. In our tests in GaN, this method's emission peaks were 0.15 to 0.9 eV too low.", "O₂ is taken as no richer than at 1000 K and 1 bar, and all else is at 0 K. With the Fermi level less than 2.76 eV above the valence-band top its energy is below zero, so it would form until it had pushed the Fermi level back.", "The level (−1/−2) lies inside r²SCAN's own conduction band, and would leave the gap if it moved with that edge to HSE06's. By this method, the last electron at a charge of −1 and −2 is bound hardly more deeply, if at all, than one that traps itself in the perfect crystal, which gains 1.24 eV with its self-interaction avoided. So it may belong or pass to the host, and those charges may not be stable. HSE06 often makes so wide a gap too narrow, by a few tenths of an eV or, in the widest, by over 2 eV, so levels may lie further from one edge or both than is given, and one just inside the true gap may be missed. The edges' error also passes into the formation energies of charged states, and of those with a shallow or localised carrier."]}, "run_times": {"this_property": ["Our DFT code, r²SCAN single point (32 atoms, 3×3×3 k-mesh): 7 s on 4 vCPUs (Intel Xeon 6975P-C).", "Our DFT code, HSE06 single point with band energies (32 atoms, 3×3×3 k-mesh, bands at 4 k-points): 2.0 min on 16 vCPUs (AMD EPYC).", "Our DFT code, r²SCAN single point with band energies (32 atoms, 4×4×4 k-mesh, bands at 4 k-points): 4 s on 16 vCPUs (AMD EPYC).", "Our DFT code, r²SCAN DFPT Γ-point phonons, permittivity and Born charges with their ground state (32 atoms, 3×3×3 k-mesh, further k-points of its own for the field's response): 55 s on 16 vCPUs (AMD EPYC).", "pydefect, finite-size charge corrections, 16 runs: 2 to 4 s each on 4 vCPUs, summing to 42 s.", "Its runs, timed or not, include those on the perfect crystal, and any on an element, but not those behind its hull of competing phases."]}}